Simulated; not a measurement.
{"formula": "La3RhIn3Pb2", "space_group": "P-62m", "property": "plasma frequency and Fermi velocity", "method": {"name": "r²SCAN", "program": "The DFT code and BoltzTraP2 26.3.1", "known_error": "In our tests on 28 metals, its plasma frequencies missed the measured ones by 13% in the median and were mostly too high, most of all in the magnets Fe and FeSn, at 1.7 and 2.6 times the measured."}, "notes": ["BoltzTraP2 interpolated the bands from 209 irreducible k-points. The sums over the Fermi surface are at 300 K, without spin–orbit coupling. The plasma frequency is Drude's, unscreened. All electrons are taken to have one mean free path λ, which isn't calculated. Correlations that make electrons heavier are left out."], "structure": {"cell": {"a": 7.869, "c": 4.643}, "sites": [["La", "3f", 0.3844, 0, 0], ["Rh", "1a", 0, 0, 0], ["In", "3g", 0.7762, 0, 0.5], ["Pb", "2d", "1/3", "2/3", 0.5]], "relaxed_in": "r²SCAN", "starting_structure": "a calculated one from the Alexandria database"}, "values": {"plasma_frequency_eV": 2.53, "rms_fermi_velocity_1e5_m_per_s": 3.91, "resistivity_times_mean_free_path_1e-16_ohm_m2": 30.9, "lowest_plasma_frequency_eV": 2.23, "highest_plasma_frequency_eV": 3.05, "resistivity_times_mean_free_path_along_best_axis_1e-16_ohm_m2": 19.2, "resistivity_times_mean_free_path_along_worst_axis_1e-16_ohm_m2": 44.3}, "ground_state": {"method": "r²SCAN", "program": "dft", "energy_above_hull_meV_per_atom": 0, "magnetic_order": "none"}, "notes_on_the_results": {"notes": ["The plasma frequency is 2.23 eV in the ab plane and 3.05 along c, with a root mean square of 2.53. On their own k-mesh, these sums have 0.44 states per eV and atom at the Fermi level.", "The resistivity times λ is 44.3 × 10⁻¹⁶ Ω m² in the ab plane and 19.2 along c, with a harmonic mean of 30.9."]}, "run_times": {"this_property": ["r²SCAN single point with band energies (9 atoms, 225 k-points, bands at 42 k-points): 42 s on 4 vCPUs (Intel Xeon).", "r²SCAN single point with band energies, 4 runs (9 atoms, 225 k-points): from 23 s (bands at 96 k-points) to 45 s (bands at 320 k-points) on 16 vCPUs (Intel Xeon), summing to 2.0 min.", "BoltzTraP2, band interpolation and Boltzmann transport, 3 runs (9 atoms, 6 bands): from 3 s (96 irreducible k-points) to 4 s (42 irreducible k-points) on 4 vCPUs (AMD EPYC), summing to 10 s.", "Together these used 35 vCPU-minutes."]}}